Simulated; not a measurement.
{"formula": "KLu5Se8", "space_group": "C2/m", "property": "relaxed structure and formation energy", "method": {"name": "r²SCAN+rVV10", "program": "dft"}, "notes": ["A learned potential took the relaxation's first steps, and DFT finished it. No distortion of lower symmetry was looked for, except any that an order of spins or orbitals brings, so the crystal may be unstable against one.", "The hull is built from a list of measured and predicted phases of these elements, in the same method. Most of those were relaxed by a learned potential and then loosely by DFT, which in a few left the potential's cell as it was.", "A label such as Lu1 counts that element's sites, in the structure's order.", "The formation energy is relative to bcc K, hcp Lu (ferromagnetic in r²SCAN+rVV10, unlike the real metal; the moments lower that metal by about 25 meV per Lu atom) and trigonal Se.", "Our list of phases has no other structure of this formula, so none was compared.", "The gap in r²SCAN+rVV10 is typically 20 to 30% too narrow, by our tests."], "values": {"formation_energy_eV_per_atom": -2.037, "energy_above_hull_meV_per_atom": 28, "cohesive_energy_eV_per_atom": 5.29, "band_gap_eV": 1.9, "gap_is_direct": false, "least_direct_gap_eV": 2.07, "density_g_per_cm3": 6.59, "volume_Å3_per_atom": 27.81, "magnetic_order": "none", "dimensions_of_bonding": 3, "is_polar": false, "nearest_neighbours_Å": {"Lu–Se": 2.73, "K–Se": 3.6}, "neighbours": {"K": "10 Se (4 at 3.60, 4 at 3.98 and 2 at 4.08 Å) and 2 K at 4.01 Å", "Lu1 and Lu3": "6 Se at 2.73 to 2.91 Å [LuSe₆ octahedron, angles 82 to 95°]", "Lu2": "6 Se at 2.73 to 2.94 Å [LuSe₆ octahedron, angles 82 to 103°]", "Se1": "4 Lu (2 at 2.76, 1 at 2.78 and 1 at 2.80 Å) and 1 K at 4.08 Å", "Se2": "5 Lu (1 at 2.77, 2 at 2.91 and 2 at 2.94 Å)", "Se3": "3 Lu (2 at 2.73 and 1 at 2.74 Å) and 2 K at 3.98 Å", "Se4": "3 Lu (2 at 2.73 and 1 at 2.82 Å) and 2 K at 3.60 Å"}, "shortest_distances_of_other_pairs_Å": {"Lu–Lu": 3.68}, "lowest_mixture_of_other_formulas": [{"formula": "Lu2Se3", "space_group": "Fddd", "share_of_atoms": 0.714, "formation_energy_eV_per_atom": -2.095, "structure_is_from": "the Materials Project"}, {"formula": "KLuSe2", "space_group": "R-3m", "share_of_atoms": 0.286, "formation_energy_eV_per_atom": -1.99, "structure_is_by_analogy": true}], "energy_above_that_mixture_meV_per_atom": 28}, "structure": {"cell": {"a": 20.598, "b": 4.015, "c": 9.724, "beta": 104.5}, "sites": [["K", "2a", 0, 0, 0], ["Lu", "2d", 0, 0.5, 0.5], ["Lu", "4i", 0.1545, 0, 0.4525], ["Lu", "4i", 0.2032, 0, 0.8431], ["Se", "4i", 0.0776, 0, 0.6528], ["Se", "4i", 0.2692, 0, 0.3518], ["Se", "4i", 0.3336, 0, 0.0023], ["Se", "4i", 0.4206, 0, 0.6979]], "relaxed_in": "r²SCAN+rVV10", "before_relaxation": {"source": "a calculated one from the Open Quantum Materials Database", "space_group": "C2/m", "cell": {"a": 20.77, "b": 4.051, "c": 9.866, "beta": 104.45}, "sites": [["K", "2a", 0, 0, 0], ["Lu", "2d", 0, 0.5, 0.5], ["Lu", "4i", 0.1549, 0, 0.4556], ["Lu", "4i", 0.2033, 0, 0.8436], ["Se", "4i", 0.0774, 0, 0.6534], ["Se", "4i", 0.2688, 0, 0.3508], ["Se", "4i", 0.3334, 0, 0.0031], ["Se", "4i", 0.4197, 0, 0.6943]]}}, "notes_on_the_results": {"notes": ["Through its 6 Se, Lu1 shares edges with 6 Lu, and corners with 4 Lu (Lu–Se–Lu 133°). Through its 6 Se, Lu2 shares a face with 1 Lu, edges with 6 Lu, and corners with 4 Lu (Lu–Se–Lu 123 to 137°). Through its 6 Se, Lu3 shares a face with 1 Lu, edges with 4 Lu, and corners with 6 Lu (Lu–Se–Lu 123 to 137°). That count leaves out K.", "The relaxed crystal is itself among the listed phases, one from OQMD.", "No moments survive from a start with parallel spins.", "The band gap is indirect, from Γ to the zone-boundary point k = (1, 0, 0). The least direct gap lies at the zone-boundary point k = (1, 0, 0). Here k is in the reciprocal axes of the conventional cell."], "on_the_method": {"known_error": "On compounds with a large volume per atom in our tests, it missed measured formation enthalpies by 0.06 eV per atom and volumes by 1.7% on average. Its competing phases and elements may have used any of our builds. Put on one zero, their energies agreed within 0.13 meV per atom in nine of ten, but about one magnetic run in fifty ended in another state."}}, "run_times": {"relaxation_and_ground_state": ["The learned potential PET-MAD, first guess at the structure, which DFT may not use (14 atoms): 17 s on 4 vCPUs (AMD EPYC).", "r²SCAN+rVV10 single point (14 atoms, 24 k-points, spin-polarised): 45 s on 4 vCPUs (Intel Xeon).", "r²SCAN+rVV10 single point (14 atoms, 108 k-points): 14 s on 16 vCPUs (Intel Xeon).", "r²SCAN+rVV10 relaxation (14 atoms, 24 k-points, 5 steps): 15 s on 16 vCPUs (Intel Xeon).", "r²SCAN+rVV10 single point with band energies, 2 runs (14 atoms, 24 k-points): 10 s (bands at 21 k-points) and 23 s (bands at 77 k-points) on 16 vCPUs (Intel Xeon).", "r²SCAN+rVV10 single point with band energies (14 atoms, 24 k-points, bands at 10 k-points): 19 s on 4 vCPUs (Intel Xeon).", "Together these used 22 vCPU-minutes."]}}